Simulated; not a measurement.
{"formula": "Li4MnHfO6", "space_group": "C2", "property": "effective masses", "method": {"name": "r²SCAN+U without spin–orbit coupling or phonons, as the bare bands' conductivity masses, averaged over each edge's carriers at 300 K", "program": "The DFT code and BoltzTraP2 26.3.1"}, "notes": ["A carrier's mass is the harmonic mean over directions.", "The distance to the next band is the least at one k-point, among the states within 0.1 eV of the edge.", "A density-of-states mass is that of one band with both spins which would hold as many carriers.", "The moments are held in their order, which a real crystal may have lost at 300 K. Another order, even of nearly the same energy, can halve or double a heavy mass.", "These masses can depend strongly on the U, and with the same U two codes differed by a quarter in one of our tests. Real carriers in such a crystal may hop as small polarons, which are left out.", "Coordinates of k are in the reciprocal axes of the conventional cell.", "The remaining notes are on the crystal's structure and ground state.", "In our tests on oxides, the gap in r²SCAN with a U missed measured ones by 0.5 eV on average, and was about as often too wide as too narrow.", "r²SCAN+U can choose the wrong magnetic order, or give one to a crystal that really has none."], "caution": "Some of these results are doubtful; see the notes after them.", "structure": {"cell": {"a": 5.123, "b": 8.957, "c": 5.085, "beta": 108.61}, "sites": [["Li", "2a", 0, 0, 0], ["Li", "2a", 0, 0.2999, 0], ["Li", "2a", 0, 0.6795, 0], ["Li", "2b", 0, 0.8291, 0.5], ["Mn", "2b", 0, 0.162, 0.5], ["Hf", "2b", 0, 0.4946, 0.5], ["O", "4c", 0.2198, 0.3191, 0.7324], ["O", "4c", 0.2353, 0.1574, 0.2727], ["O", "4c", 0.2324, 0.0141, 0.7292]], "relaxed_in": "r²SCAN+U (U = 1.7 eV on Mn)", "starting_structure": "a calculated one from the Open Quantum Materials Database"}, "values": {"electron_mass_mₑ": 2.6, "electron_masses_by_direction_mₑ": {"at 7° from [101]": 1.2, "along b": 3.3, "at 7° from [10−1]": 16}, "electron_density_of_states_mass_mₑ": 3.1, "effective_density_of_conduction_states_at_300_K_per_cm3": 1.4e+20, "conduction_bottom_at": "zone-boundary point k = (0, 1, 0.5)", "distance_to_the_next_conduction_band_of_its_spin_eV": 0.18, "distance_to_the_conduction_bottom_of_the_other_spin_eV": 0.85, "hole_mass_mₑ": 3.9, "hole_masses_by_direction_mₑ": {"at 9° from [101]": 2.3, "along b": 4.4, "at 9° from [10−1]": 8.8}, "hole_density_of_states_mass_mₑ": 4.8, "effective_density_of_valence_states_at_300_K_per_cm3": 2.6e+20, "valence_top_at": "near k = (0.18, 1, −0.13)", "distance_to_the_next_valence_band_of_its_spin_eV": 0.02, "distance_to_the_valence_top_of_the_other_spin_eV": 0.08}, "ground_state": {"method": "r²SCAN+U", "program": "dft", "energy_above_hull_meV_per_atom": 31, "magnetic_order": "ferromagnetic", "kind_of_order_is_decided_in_this_method": false}, "notes_on_the_results": {"notes": ["HSE06 puts the valence top at Γ, so the holes' masses may differ from these.", "The remaining notes are on the crystal's structure and ground state.", "The magnetic order is undecided, since the lowest states are too close to rank with confidence.", "The gap depends on the order: in r²SCAN+U and on the same k-points, another state, with opposed spins and no net moment, has a gap that is 0.27 eV wider."], "on_the_method": {"known_error": "We have no test on magnets or on bands as narrow as its holes', whose masses depend strongly on the functional and the U, and whose real carriers often hop as small polarons."}}, "run_times": {"this_property": ["r²SCAN+U single point with band energies, 6 runs (12 atoms, 8×8×8 k-mesh, spin-polarised): from 26 s (bands at 2 k-points) to 56 s (bands at 320 k-points) on 16 vCPUs, summing to 4.7 min.", "BoltzTraP2, band interpolation and Boltzmann transport (12 atoms, 9 bands, 671 irreducible k-points): 22 s on 4 vCPUs (AMD EPYC).", "Together these used 76 vCPU-minutes."]}}